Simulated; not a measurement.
{"formula": "AlCl3", "space_group": "C2/m", "property": "relaxed structure and ground state", "method": {"name": "r²SCAN0", "program": "dft", "in_general": "The crystal is relaxed with density functional theory in a plane-wave PAW code, using r²SCAN0, a hybrid of r²SCAN with a quarter of exact exchange, with spin. DFT starts from a learned potential's guess (PET-MAD or PET-OMat) where that lies near the starting structure, and from the starting structure too where the guess goes far. A few collinear magnetic orders are tried wherever a moment survives, and the relaxation keeps the starting symmetry unless such an order lowers it. All this is at 0 K, for perfectly ordered crystals, without zero-point energy, spin–orbit coupling, a Hubbard U or long-range dispersion forces. Here r²SCAN relaxes each crystal first and searches its magnetic orders. r²SCAN0 then relaxes it again on a coarser k-mesh, and its energy is corrected to the usual mesh by the change that r²SCAN shows between the two. In HSE06, where we tested it, that leaves an error of about 2 meV per atom in an insulator, and up to 20 in a metal. Where both functionals give a crystal no moments and a gap of over 0.15 eV, and r²SCAN shows that the coarser mesh displaces its structure, that is corrected in the same way."}, "structure": {"cell": {"a": 5.937, "b": 10.28, "c": 6.377, "beta": 107.46}, "sites": [["Al", "4g", 0, 0.1666, 0], ["Cl", "4i", 0.2093, 0, 0.2173], ["Cl", "8j", 0.2503, 0.18, 0.7835]], "relaxed_in": "r²SCAN0", "starting_structure": "a measured one from the Crystallography Open Database", "before_relaxation": {"space_group": "C2/m", "cell": {"a": 5.914, "b": 10.234, "c": 6.148, "beta": 108.25}, "sites": [["Al", "4g", 0, 0.1662, 0], ["Cl", "4i", 0.2147, 0, 0.2263], ["Cl", "8j", 0.2482, 0.1787, 0.7752]]}}, "values": {"volume_Å3_per_atom": 23.21, "density_g_per_cm3": 2.39, "formation_energy_eV_per_atom": -1.819, "band_gap_eV": 8.01, "least_direct_gap_eV": 8.06, "magnetic_order": "none"}, "measured": ["Measured at an unlisted temperature: a = 5.914 Å, b = 10.234 Å, c = 6.148 Å and β = 108.25° (Zhurnal Neorganicheskoi Khimii 37, 266, 1992; COD 1535669). The relaxed volume is 5.1% larger. In the measured cell, the relaxed fractional coordinates put every atom within 0.06 Å of its measured place."], "notes_on_the_results": {"notes": ["Relaxed AlCl₃: space group C2/m, 8 atoms in the primitive cell, 23.21 Å³ per atom, 2.39 g/cm³", "Neighbours: Al has 6 Cl at 2.32 Å [AlCl₆ octahedron, angles 85 to 94°]. Cl1 has 2 Al at 2.32 Å (95° apart). Cl2 has 2 Al at 2.32 Å (95° apart). The shortest Al–Al distance is 3.42 Å.", "The strongest bonds, judged by their lengths, form layers, and the shortest contact between those is Cl–Cl at 3.89 Å.", "Formation energy: −1.819 eV per atom, from fcc Al (space group Fm-3m) and Cl₂ molecules.", "Magnetism: no moments.", "r²SCAN had relaxed the crystal to 23.37 Å³ per atom.", "Band gap (r²SCAN0): 8.01 eV, indirect, from the zone-boundary point k = (0, 1, 0) to the zone-boundary point k = (0.5, 0.5, −0.5). The least direct gap is 8.06 eV, at the zone-boundary point k = (0, 1, 0). On this structure r²SCAN's gap is 6.05 eV, and its least direct gap is 6.10 eV. Here k is in the reciprocal axes of the conventional cell."]}, "run_times": {"this_calculation": ["r²SCAN single point, 3 runs (8 atoms): from 3 s (3×3×3 k-mesh) to 5 s (192 k-points) on 4 vCPUs (AMD EPYC), summing to 13 s.", "r²SCAN relaxation (8 atoms, 60 k-points, 8 steps): 8 s on 4 vCPUs (AMD EPYC).", "r²SCAN relaxation (8 atoms, 192 k-points, 2 steps): 7 s on 16 vCPUs (AMD EPYC).", "r²SCAN0 relaxation (8 atoms, 3×3×3 k-mesh, 5 steps): 12 s on 16 vCPUs (AMD EPYC).", "r²SCAN single point with band energies, 3 runs (8 atoms, 60 k-points): from 3 s (bands at 17 k-points) to 7 s (bands at 118 k-points) on 4 vCPUs (AMD EPYC), summing to 14 s.", "r²SCAN0 single point with band energies (8 atoms, 30 k-points, bands at 6 k-points): 22 s on 16 vCPUs (Intel Xeon).", "Together these used 13 vCPU-minutes."]}}